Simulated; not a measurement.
{"formula": "GeSi", "space_group": "F-43m", "property": "point defect", "of": {"defect": "interstitial Zn"}, "method": {"name": "DD-RSH-CAM supercell at one k-point, with the atoms relaxed from where r²SCAN left them after a search in PBEsol, and corrected for its size, with r²SCAN's changes of energy in a larger supercell of 128 atoms", "program": "VASP 6.6.1, with our DFT code for the band gap and the permittivities, and pydefect 0.10.1 for the correction", "known_error": "This sort of defect wasn't checked systematically, but donors' levels deeper than 0.1 eV were 0.4 eV from measured ones on average, and anion vacancies' 0.2 eV; those tests had no larger supercell and no relaxation in the hybrid. This method failed a later check on impurities of many sorts, though it would have passed without the cases in Ge. It missed 6 of 24 measured levels, and we allowed at most a fifth. With each missed one put at a band edge, it was off by 19% of the gap on average, and a guess of mid-gap by 28%. That leaves out 82 more, which it hadn't settled or hadn't been run for. Of the 17 in hosts other than Ge it missed 3, and was off by 14%, against that guess's 25%."}, "notes": ["Charges from +2 to 0 were calculated, in a supercell of 54 atoms whose images lie 11.8 Å apart. There, at one mean-value k-point, away from Γ, VASP relaxed nine defect structures with PBEsol, and then, with r²SCAN, the best at each charge that the defect held. A relaxation stops, often at its first step in the second functional, once it is predicted to gain under 4 meV more in the first or 8 meV in the second, and that gain is counted. One that runs out of steps may have up to 50 meV left. The size correction (after Kumagai and Oba) uses a static permittivity of 13.0.", "Each charge's spin was chosen at a k-point that splits degenerate levels, and in PBEsol unless another came close there, so a higher one may be the true one. Only its likeliest places were calculated, so a lower one may have been missed. Only the nearest neighbours are listed, so longer bonds may be left out."], "caution": "Some of these results are doubtful; see the notes after them.", "structure": {"cell": {"a": 5.545}, "sites": [["Ge", "4a", 0, 0, 0], ["Si", "4c", 0.25, 0.25, 0.25]], "relaxed_in": "r²SCAN", "starting_structure": "a calculated one from the Materials Project"}, "values": {"host_band_gap_eV": 1.01, "further_charges_may_be_stable": true}, "ground_state": {"method": "r²SCAN", "program": "our DFT code", "energy_above_hull_meV_per_atom": 13, "magnetic_order": "none"}, "notes_on_the_results": {"notes": ["VASP then relaxed the perfect cell and three of the defect's structures in DD-RSH-CAM, on the same lattice. The perfect cell's atoms hardly moved. The valence-band top is the perfect cell's highest level, moved by r²SCAN's step from its k-point to the true top, and the gap of 1.0 eV is DD-RSH-CAM's by our DFT code. DD-RSH-CAM's share of exact exchange falls from 100% at short range to 8% at long range, which is the inverse of the crystal's electronic permittivity, and is half way between at 0.4 Å.", "A carrier that is widely spread in r²SCAN isn't shown to be localised in the hybrid. In so small a cell its exchange with itself and the size correction then make its level too deep, so that isn't settled.", "With r²SCAN, VASP also relaxed the states that are stable or nearly so in a larger supercell, of 128 atoms whose images lie 15.7 Å apart, and corrected them likewise. That changed their energies by +0.05 eV at +2, −0.01 eV at +1 and −0.03 eV at 0. DD-RSH-CAM wasn't run in that cell, and its energies at those charges are given the same changes.", "As the Fermi level rises through the gap, the defect's charge goes from +1 to 0. (+1/0) isn't settled, and came out 0.64 eV above the valence-band top and 0.36 eV below the conduction-band bottom. No negative state was found to be stable in the gap.", "Counting from the valence-band top, the study from r²SCAN's energies, in HSE06's gap of 1.1 eV, has (+1/0) at 0.27 eV. That puts (+1/0) 0.83 eV below HSE06's conduction-band bottom.", "At a charge of +1, with one unpaired electron and 36% of the atoms' spin on one Zn, it has 4 Si at 2.50 Å and 6 Ge at 2.82 Å. At a charge of 0, it has 4 Si at 2.48 Å and 6 Ge at 2.78 to 2.84 Å.", "At a charge of +2 it can rearrange, but the best such structure that was found misses being stable by 0.11 eV where it comes nearest: it has 3 Si at 2.45 Å and 3 Ge at 2.50 Å.", "The defect's own relaxation in DD-RSH-CAM gained 0.02 eV at +2, 0.01 eV at +1 and 0.01 eV at 0.", "The following capture's numbers are only for information, and aren't settled, since its level isn't. At a charge of 0 the defect can capture a hole from the valence-band top, which frees 0.64 eV. The atoms then move, by 0.7 amu^½ Å in mass-weighted distance, and give 0.05 eV to phonons, so the emission peaks at 0.60 eV. They relax too little within the cell for the phonons' energy to be told from noise, but by a classical estimate the band is 0.12 eV wide at half its height at 300 K. As it came, that energy is 39 meV, for a Huang–Rhys factor of 1.2, which is only for information. The two states' parabolas cross 1.9 eV up, which is the classical barrier to capture without light. Any error in DD-RSH-CAM's gap passes into these energies.", "No run was made at a negative charge, since the search stops where PBEsol shows no level of the defect's own for more electrons, so such a state isn't ruled out. Not every starting structure settled in the search for a distortion that traps an electron at a charge of +2, so a lower state at a charge of +1 may have been missed.", "Another form of this crystal is 5 meV per atom lower, so this one may be unstable to a distortion that this supercell can't hold.", "The functionals r²SCAN, HSE06 and DD-RSH-CAM agree that this defect can turn positive (a donor level), and that it is stable at a charge of +1 and 0. A level counts here however deep it is, and needn't dope the crystal. Further charges may be stable in each. No level has a value in two of them. These results aren't independent: each hybrid starts from r²SCAN's structures and spins and tries no other charge, and r²SCAN takes HSE06's band edges.", "Across a series of dopants between the atoms in this crystal, r²SCAN and HSE06 agree on the trend of the levels that both give as values. Among 7 dopants, 25 pairs of those levels have the same charges and lie at least 5% of the gap apart in some functional, and both put 25 of these pairs in the same order. That leaves out any level that one of them doesn't settle, on which they may agree less. On whether a dopant can turn positive, negative, both or neither anywhere in the gap, they agree for 14 of the 14 whose stable charges both give. DD-RSH-CAM has too few of those levels to be compared.", "The remaining notes are on the crystal's structure and ground state.", "At its size, the gap in r²SCAN is typically 20 to 40% too narrow, by our tests, and can be under half the real one."]}, "run_times": {"this_property": ["Our DFT code, r²SCAN DFPT permittivity and Born charges with their ground state (2 atoms, 7×7×7 k-mesh, 10×10×10 k-mesh for the density and further k-points of its own for the field's response): 20 s on 4 vCPUs (Intel Xeon Platinum 8488C).", "Our DFT code, RPA@r²SCAN dielectric matrix at one q-point with its ground state (2 atoms, 2×2×2 k-mesh, 383 empty bands, 150 eV screening cutoff): 2 s on 4 vCPUs (AMD EPYC).", "Our DFT code, DD-RSH-CAM single point (2 atoms, 7×7×7 k-mesh): 4 s on 16 vCPUs (AMD EPYC).", "Our DFT code, DD-RSH-CAM's screened stand-in single point with band energies (2 atoms, 7×7×7 k-mesh, bands at 3 k-points): 7 s on 16 vCPUs (AMD EPYC).", "Our DFT code, r²SCAN single point (2 atoms, 6×6×6 k-mesh): 2 s on 4 vCPUs (AMD EPYC 9R05).", "Our DFT code, HSE06 single point with band energies (2 atoms, 7×7×7 k-mesh, bands at 3 k-points): 6 s on 16 vCPUs (AMD EPYC).", "Our DFT code, r²SCAN single point with band energies (2 atoms, 432 k-points, bands at 4 k-points): 3 s on 4 vCPUs (Intel Xeon 6975P-C).", "Our DFT code, r²SCAN DFPT Γ-point phonons, permittivity and Born charges with their ground state (2 atoms, 7×7×7 k-mesh, 10×10×10 k-mesh for the density and further k-points of its own for the field's response): 12 s on 4 vCPUs (Intel Xeon 6975P-C).", "pydefect, finite-size charge corrections, 20 runs: 2 to 4 s each on 4 vCPUs (AMD EPYC), summing to 44 s.", "Its runs, timed or not, include those on the perfect crystal, and the semilocal search for the defect's structures."]}}